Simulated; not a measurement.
{"formula": "Gd3Y5O12", "space_group": "P1", "property": "band gap", "method": {"name": "HSE06, without phonons or spin–orbit coupling", "program": "dft"}, "notes": ["The least direct gap is taken within one spin.", "HSE06's band edges were sought on its k-mesh, at points where the ground state's bands lie at or near their edges, and where its own levels pointed to a narrower gap. So a place that symmetry doesn't fix is usually taken from those bands, and is only rough.", "HSE06 with spin–orbit coupling isn't set up here for magnets.", "Coordinates of k are in the reciprocal axes of the conventional cell.", "The remaining notes are on the crystal's structure and ground state.", "r²SCAN can choose the wrong magnetic order, or give one to a crystal that really has none."], "caution": "The crystal's structure or ground state is in some doubt; see the notes after the results.", "values": {"band_gap_eV": 5.4, "gap_type": "between opposite spins", "valence_top_at": "near k = (0.21, 0.22, −0.22)", "conduction_bottom_at": "Γ", "least_direct_gap_eV": 5.44, "least_direct_gap_at": "Γ", "band_gap_with_spin_orbit_eV": null}, "structure": {"cell": {"a": 9.242, "b": 9.25, "c": 9.251, "alpha": 109.49, "beta": 109.4, "gamma": 109.46}, "sites": [["Gd", "1a", 0, 0, 0], ["Gd", "1a", 0.0315, 0.7498, 0.2182], ["Gd", "1a", 0.2193, 0.968, 0.6878], ["Gd", "1a", 0.2836, 0.4677, 0.2509], ["Gd", "1a", 0.5017, 0.9365, 0.4358], ["Gd", "1a", 0.7816, 0.4668, 0.7489], ["Y", "1a", 0.0005, 0.4988, 0.5008], ["Y", "1a", 0.2492, 0.219, 0.4696], ["Y", "1a", 0.2513, 0.7161, 0.967], ["Y", "1a", 0.4679, 0.6848, 0.7191], ["Y", "1a", 0.4998, 0.4355, 0.936], ["Y", "1a", 0.5346, 0.2509, 0.2185], ["Y", "1a", 0.7171, 0.9681, 0.1848], ["Y", "1a", 0.7506, 0.2182, 0.9693], ["Y", "1a", 0.7508, 0.7173, 0.4668], ["Y", "1a", 0.9677, 0.1849, 0.7171], ["O", "1a", 0.0135, 0.7483, 0.9559], ["O", "1a", 0.0193, 0.2598, 0.9973], ["O", "1a", 0.0234, 0.4458, 0.7276], ["O", "1a", 0.2085, 0.4463, 0.4598], ["O", "1a", 0.2198, 0.2313, 0.7098], ["O", "1a", 0.2404, 0.6764, 0.1947], ["O", "1a", 0.2615, 0.7568, 0.7401], ["O", "1a", 0.2848, 0.2071, 0.2322], ["O", "1a", 0.2928, 0.993, 0.4801], ["O", "1a", 0.479, 0.9878, 0.2031], ["O", "1a", 0.4826, 0.178, 0.9399], ["O", "1a", 0.4907, 0.6862, 0.9797], ["O", "1a", 0.5144, 0.4899, 0.198], ["O", "1a", 0.5178, 0.4565, 0.6966], ["O", "1a", 0.5252, 0.7288, 0.5132], ["O", "1a", 0.7109, 0.1861, 0.7007], ["O", "1a", 0.7158, 0.9476, 0.9265], ["O", "1a", 0.7397, 0.4783, 0.4969], ["O", "1a", 0.7634, 0.9573, 0.4358], ["O", "1a", 0.7785, 0.4862, 0.0097], ["O", "1a", 0.7939, 0.2497, 0.2393], ["O", "1a", 0.9784, 0.704, 0.4271], ["O", "1a", 0.9795, 0.9812, 0.2416], ["O", "1a", 0.9859, 0.9454, 0.7349]], "relaxed_in": "r²SCAN", "starting_structure": "a calculated one from the Materials Project"}, "ground_state": {"method": "r²SCAN", "program": "dft", "energy_above_hull_meV_per_atom": 1, "band_gap_eV": 4.24, "magnetic_order": "ferrimagnetic", "kind_of_order_is_decided_in_this_method": false}, "notes_on_the_results": {"notes": ["The valence top is in the majority spin, and the conduction bottom in the other.", "At their nearest, the two edges' k-points lie 0.25 Å⁻¹ apart.", "The remaining notes are on the crystal's structure and ground state.", "The magnetic order is undecided, since the lowest states are too close to rank with confidence.", "The gap depends on the order: in r²SCAN and on the same k-points, another state, with opposed spins and no net moment, has a gap that is 0.06 eV wider."], "on_the_method": {"known_error": "In our tests on crystals other than halides to which it gave 4 to 6 eV, HSE06 missed 14 measured band gaps by 0.4 eV on average, nearly always too narrow, and 28 edges of absorption by as much, either way."}}, "run_times": {"this_property": ["HSE06 single point with band energies (40 atoms, 2×2×2 k-mesh, bands at 2 k-points, spin-polarised): 55 s on 32 vCPUs (AMD EPYC)."]}}